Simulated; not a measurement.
{"formula": "Y3Mg3ZnGa2", "space_group": "P-62m", "property": "orbital make-up of the electronic states", "method": {"name": "r²SCAN, with Löwdin's projections of the states", "program": "our DFT code", "known_error": "In our tests on 61 crystals, our DFT code and VASP agreed within 0.05 eV on a centre and 1 point on a share nine times in ten, but another choice of orbitals often changes a share by 10 to 60% of itself, and typically moves a centre by 0.1 eV, or by 0.3 for an early metal's d and 0.7 for a metal's p."}, "notes": ["Our DFT code projects the states on free atoms' orbitals, made orthogonal by Löwdin's method, and our own script averages over energy, so counts and shares are approximate.", "A shell's centre is the mean energy of the middle 80% of its filled states, over all its element's atoms, and its marks are the means around their 10% and 90% points. Its count includes its share of the bonds, so a formally empty shell has one too.", "In our tests against measurement (in arXiv:1505.05245 and arXiv:2007.11150), r²SCAN put the d states of Zn and Cd 1.6 to 3.2 eV too high.", "Energies are from the Fermi level, and states are counted down to −17 eV. A shell may have gaps between its marks, so its centre is a mean and needn't be a level. Weight in a distant band can pull a mark far out, and the centre too.", "Densities of states are of both spins, and are converged to about 5%, except beside narrow peaks and in dips. Those at the Fermi level are averaged over about 0.1 eV, so beside a steep edge they take in its tail.", "The rest of the states lies in shells that aren't named, such as most elements' outer s, or in no orbital, as between the atoms. Most metals' empty p shells aren't projected on, so their neighbours' counts and shares take in part of that weight.", "The d shell of Y is wide enough to take in part of the neighbours' states, so its weight in the filled states and at the Fermi level can be too high."], "values": {"filled_shells": {"Y 4d": {"electrons_per_atom": 2.3, "centre_eV": -1.52, "lower_mark_eV": -5.0, "upper_mark_eV": -0.3}, "Zn 3d": {"electrons_per_atom": 10.0, "centre_eV": -7.27, "lower_mark_eV": -7.3, "upper_mark_eV": -7.2}, "Ga 4s": {"electrons_per_atom": 1.3, "centre_eV": -6.15, "lower_mark_eV": -7.2, "upper_mark_eV": -3.6}, "Ga 4p": {"electrons_per_atom": 3.0, "centre_eV": -1.55, "lower_mark_eV": -3.5, "upper_mark_eV": -0.4}}, "states_at_the_fermi_level_per_eV_per_atom": 0.39, "mean_states_per_eV_per_atom_in_ranges_from_the_fermi_level": {"−1.5 to 0 eV": 0.7, "−0.3 to 0 eV": 0.46, "0 to 0.3 eV": 0.28, "0 to 1.5 eV": 0.5}, "shares_at_the_fermi_level_percent": {"Y 4d": 51, "Ga 4p": 25, "the rest": 24}, "states_at_the_fermi_level_per_eV_per_atom_of_its_element": {"Y 4d": 0.6, "Zn 3d": 0.004, "Ga 4s": 0.005, "Ga 4p": 0.43}}, "structure": {"cell": {"a": 7.308, "c": 4.369}, "sites": [["Y", "3f", 0.4233, 0, 0], ["Mg", "3g", 0.757, 0, 0.5], ["Zn", "1a", 0, 0, 0], ["Ga", "2d", "1/3", "2/3", 0.5]], "relaxed_in": "r²SCAN", "starting_structure": "a calculated one from the Open Quantum Materials Database"}, "ground_state": {"method": "r²SCAN", "program": "our DFT code", "energy_above_hull_meV_per_atom": 0, "magnetic_order": "none"}, "notes_on_the_results": {"notes": ["Within 1.5 eV of the Fermi level the density of states, per eV and atom and averaged over about 0.1 eV, is highest (1.21) at −0.75 eV. It stays above half of that from −1.03 to −0.33 eV. Within 1.5 eV of the Fermi level it is lowest (0.17) at +0.35 eV."]}, "run_times": {"this_property": ["Our DFT code, r²SCAN single point with density of states (9 atoms, 288 k-points, 1,815-point k-mesh for the density of states): 26 s on 16 vCPUs (AMD EPYC)."]}}